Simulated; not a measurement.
{"formula": "CdZn2Te3", "space_group": "Cc", "property": "surface energy and band edges", "of": {"face": "(1 0 1)", "terminations": ["Te, with CdZn2Te at 0.10 Å beneath it as cut", "Te, with CdZn2Te at 0.10 Å beneath it as cut"]}, "method": {"name": "r²SCAN+rVV10 on a slab, with HSE06 for the band edges that are marked so", "program": "dft", "known_error": "In our tests on ten faces, ionisation energies were on average 0.4 eV off in HSE06 and 0.8 in r²SCAN, and up to 1.1 and 1.7 too low (MgO), and seven faces' affinities 0.3 and 0.4 eV off on average, and up to 0.9 and 1.2; the surface energy is untested."}, "notes": ["The cut breaks 4.9 Zn–Te (2.63 to 2.65 Å) and 2.4 Cd–Te (2.80 to 2.81 Å) bonds per nm², for the two new faces together.", "The slab's two sides end in the same planes, but their atoms may lie differently, so its energy and stress are their means, and any pair of numbers has one for each.", "The slab is bare and stoichiometric. A learned potential (PET-OMat) chose its cut and starting positions, from which r²SCAN+rVV10 relaxed it, with its middle held. A reconstruction may have been missed.", "The remaining notes are on the crystal's structure and ground state.", "The gap in r²SCAN+rVV10 is typically 20 to 30% too narrow, by our tests.", "With spin–orbit coupling a gap in r²SCAN+rVV10 is usually too narrow, so it needn't be nearer the real one than the gap without."], "values": {"mean_surface_energy_J_per_m2": 0.41, "ionisation_energy_eV": [5.4, 5.44], "electron_affinity_eV": [3.84, 3.88], "ionisation_energy_hse06_eV": [5.65, 5.68], "electron_affinity_hse06_eV": [3.64, 3.67], "mean_tensile_surface_stress_averaged_over_directions_N_per_m": 0.3, "outer_atoms_move_out_from_slab_middle_A": [{"Te": 0.18}, {"Te": 0.25}]}, "structure": {"cell": {"a": 7.614, "b": 13.23, "c": 7.596, "beta": 109.18}, "sites": [["Cd", "4a", 0, 0.086, 0], ["Zn", "4a", 0.0006, 0.4169, 0.0019], ["Zn", "4a", 0.0008, 0.2542, 0.5026], ["Te", "4a", 0.1092, 0.4183, 0.3699], ["Te", "4a", 0.133, 0.2598, 0.8716], ["Te", "4a", 0.1357, 0.0927, 0.3904]], "relaxed_in": "r²SCAN+rVV10", "starting_structure": "a calculated one from the Alexandria database", "slab": {"atoms": 96, "thickness_A": 17.6, "surface_cell": {"a": 12.4, "b": 13.23, "gamma": 90.0}}}, "ground_state": {"method": "r²SCAN+rVV10", "program": "dft", "energy_above_hull_meV_per_atom": 5, "magnetic_order": "none"}, "notes_on_the_results": {"notes": ["The values leave out spin–orbit coupling, which takes the crystal's gap from 1.56 to 1.29 eV, and can move both band edges."]}, "run_times": {"this_property": ["The learned potential PET-OMat, first guess at the structure, which DFT may not use (12 atoms): 9 s on 4 vCPUs (AMD EPYC).", "The learned potential PET-OMat, screening and relaxations of candidate slabs, 3 runs (at most 128 atoms): from 46 s (1 face) to 2.8 min (14 faces) on 16 vCPUs, summing to 4.8 min.", "r²SCAN+rVV10 relaxation in a fixed cell, 2 runs (9 k-points, cell with vacuum, 5 steps): 1.9 min (36 atoms) and 2.4 min (24 atoms) on 4 vCPUs.", "r²SCAN+rVV10 relaxation in a fixed cell (60 atoms, 3 k-points, cell with vacuum, 4 steps): 8 s on one H100 GPU.", "r²SCAN+rVV10 single point, 6 runs: from 18 s (12 atoms, 33 k-points) to 73 s (12 atoms, 44 k-points) on 4 vCPUs, summing to 4.0 min.", "r²SCAN+rVV10 single point, 2 runs (3 k-points, cell with vacuum): 30 s (60 atoms) and 53 s (96 atoms) on 16 vCPUs (AMD EPYC).", "r²SCAN+rVV10 single point (96 atoms, 4 k-points, cell with vacuum): 5 s on one H100 GPU.", "r²SCAN+rVV10 single point with band energies, 3 runs (cell with vacuum): from 56 s (36 atoms, 9 k-points, bands at 20 k-points) to 4.8 min (96 atoms, 4 k-points, bands at 12 k-points) on 16 vCPUs (AMD EPYC), summing to 9.3 min.", "HSE06 single point (12 atoms, 3×3×3 k-mesh): 20 s on 16 vCPUs (AMD EPYC).", "r²SCAN+rVV10 single point with band energies (12 atoms, 3×3×3 k-mesh, bands at 1 k-point): 27 s on 4 vCPUs (AMD EPYC 7R13).", "HSE06 single point (24 atoms, 4 k-points, cell with vacuum): 5.7 min on 16 vCPUs (AMD EPYC).", "r²SCAN+rVV10 relaxation in a fixed cell, 3 runs (cell with vacuum): from 1.8 min (60 atoms, 4 k-points, 4 steps) to 2.5 min (96 atoms, 4 k-points, 5 steps) on 16 vCPUs (AMD EPYC), summing to 6.7 min.", "r²SCAN+rVV10 single point, 5 runs (cell with vacuum): from 22 s (60 atoms, 1 k-point) to 82 s (96 atoms, 4 k-points) on 16 vCPUs (AMD EPYC), summing to 4.2 min.", "HSE06 single point, 2 runs (60 atoms, cell with vacuum): 78 s (1 k-point) and 2.6 min (2 k-points) on 16 vCPUs (AMD EPYC).", "Together these used 10 vCPU-hours and 13 s of an H100.", "These runs were for 3 cuts of its faces together."]}}